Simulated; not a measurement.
{"formula": "Cu2CdSnS4", "space_group": "I-42m", "property": "relaxed structure and formation energy", "method": {"name": "r²SCAN", "program": "dft", "known_error": "On compounds other than oxides and halides in our tests, it missed measured formation enthalpies by 0.06 eV per atom and volumes by 1.6% on average. Its competing phases and elements may have used one too. Put on one zero, their energies agreed within 0.13 meV per atom in nine of ten, but about one magnetic run in fifty ended in another state."}, "notes": ["A learned potential took the relaxation's first steps, and DFT finished it. No distortion of lower symmetry was looked for, except any that an order of spins or orbitals brings, so the crystal may be unstable against one.", "The values with spin–orbit coupling rest on a further run, with no atom moved. All the others leave it out.", "The hull is built from a list of measured and predicted phases of these elements, in the same method. Most of those were relaxed by a learned potential and then loosely by DFT, which in a few left the potential's cell as it was.", "In our tests the cohesive energies of 22 transition metals missed by 0.4 eV per atom on average, and a compound carries its elements' errors in proportion.", "The formation energy is relative to fcc Cu, hcp Cd, grey Sn and orthorhombic S₈.", "Our list of phases has no other structure of this formula, so none was compared.", "r²SCAN puts Cu's and Ag's filled d levels too high, so such a compound's gap is typically 0.6 to 1.1 eV too narrow, and can close."], "caution": "Some of these results are doubtful; see the notes after them.", "values": {"formation_energy_eV_per_atom": -0.528, "energy_above_hull_meV_per_atom": 6, "cohesive_energy_eV_per_atom": 3.52, "band_gap_eV": 0.29, "gap_is_direct": true, "least_direct_gap_eV": 0.29, "density_g_per_cm3": 4.76, "volume_Å3_per_atom": 21.19, "magnetic_order": "none", "formation_energy_with_spin_orbit_eV_per_atom": -0.525, "band_gap_with_spin_orbit_eV": 0.26, "least_direct_gap_with_spin_orbit_eV": 0.26, "dimensions_of_bonding": 3, "is_polar": false, "nearest_neighbours_Å": {"Cu–S": 2.31, "Sn–S": 2.44, "Cd–S": 2.54}, "neighbours": {"Cu": "4 S at 2.31 Å [CuS₄ tetrahedron, angles 106 to 117°]", "Cd": "4 S at 2.54 Å [CdS₄ tetrahedron]", "Sn": "4 S at 2.44 Å [SnS₄ tetrahedron, angles 103 to 113°]", "S": "2 Cu at 2.31 Å, 1 Sn at 2.44 Å and 1 Cd at 2.54 Å"}, "shortest_distances_of_other_pairs_Å": {"Cu–Cd": 3.9, "Cu–Sn": 3.9, "Cu–Cu": 3.95, "Cd–Sn": 3.95}, "lowest_mixture_of_other_formulas": [{"formula": "Cu3SnS4", "space_group": "I-42m", "share_of_atoms": 0.667, "formation_energy_eV_per_atom": -0.435, "structure_is_from": "Alexandria"}, {"formula": "CdS", "space_group": "P6_3mc", "share_of_atoms": 0.25, "formation_energy_eV_per_atom": -0.81, "structure_is_from": "the Materials Project"}, {"formula": "SnS", "space_group": "Pnma", "share_of_atoms": 0.083, "formation_energy_eV_per_atom": -0.488, "structure_is_from": "the Materials Project"}], "energy_above_that_mixture_meV_per_atom": 6}, "measured": ["The measured band gap is 1.38 eV, at an unstated temperature, by optical absorption, on a bulk crystal, taken here to be of the form with space group I-42m (Ichikawa et al., Journal of Advanced Science, 2000).", "A measured gap includes the effects of vibrations and of spin–orbit coupling, which usually narrow it, and an optical one is lower again by the exciton's binding. Where the gap is indirect, a value that isn't said to be direct or indirect may be the lowest direct gap.", "Measured: band gap 1.24 eV (stannite, 300 K, direct, average or recommended value).", "Measured: band gap 1.38 eV (tetragonal).", "Measured: band gap 1.37 eV.", "Measured: band gap 1.39 eV (tetragonal).", "Measured: density 4.75 g/cm³ (tetragonal).", "Measured: density 4.77 g/cm³ (tetragonal, X-ray density).", "Measured: density 4.75 g/cm³ (tetragonal, experimental).", "Measured: optical gap 1.37 eV."], "structure": {"cell": {"a": 5.582, "c": 10.882}, "sites": [["Cu", "4d", 0, 0.5, 0.25], ["Cd", "2a", 0, 0, 0], ["Sn", "2b", 0, 0, 0.5], ["S", "8i", 0.2416, 0.2416, 0.3603]], "relaxed_in": "r²SCAN", "before_relaxation": {"source": "a calculated one from the Materials Project", "space_group": "I-42m", "cell": {"a": 5.618, "c": 10.987}, "sites": [["Cu", "4d", 0, 0.5, 0.25], ["Cd", "2a", 0, 0, 0], ["Sn", "2b", 0, 0, 0.5], ["S", "8i", 0.2416, 0.2416, 0.3598]]}}, "notes_on_the_results": {"notes": ["With a gap as narrow as this crystal's, r²SCAN can put the wrong valley lowest, as it does in Ge.", "Through its 4 S, Cu shares corners with 4 Cu (Cu–S–Cu 117°), 4 Cd and 4 Sn. Through its 4 S, Cd shares corners with 8 Cu and 4 Sn. Through its 4 S, Sn shares corners with 8 Cu and 4 Cd.", "The relaxed crystal is itself among the listed phases, one from the Materials Project, and the Materials Project or the COD lists a sample in its space group.", "No moments survive from a start with parallel spins.", "The band gap is direct, at Γ.", "Spin–orbit coupling changes the gap by at most a third, and on average narrows the direct gaps by under a third of the least one, so the bands are taken not to be inverted by it."]}, "run_times": {"relaxation_and_ground_state": ["r²SCAN single point, 6 runs (8 atoms): from 3 s (75 k-points) to 8 s (256 k-points) on 4 vCPUs (AMD EPYC 9R45), summing to 34 s.", "r²SCAN relaxation (8 atoms, 147 k-points, 4 steps): 13 s on 4 vCPUs (Intel Xeon 6975P-C).", "r²SCAN single point with band energies, 2 runs (8 atoms, 147 k-points): 5 s (bands at 3 k-points) and 18 s (bands at 90 k-points) on 4 vCPUs (AMD EPYC).", "r²SCAN+SOC single point with band energies, 2 runs (8 atoms, 75 k-points): 16 s (with a search for the band edges over many further k-points) and 22 s (bands at 8 k-points) on 4 vCPUs.", "Together these used 7.2 vCPU-minutes."]}}